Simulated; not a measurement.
{"fragment": "iPr-dad", "formula": "C8H16N2", "abbreviations": {"iPr-dad": "1,4-diisopropyl-1,4-diazabutadiene, C8H16N2"}, "face": "NiSi₂(111)", "about": "Part of a network of reactions for the thermal atomic layer deposition of NiSi2 on itself. The slab was cut from the crystal at rev-vdW-DF2's lattice (a = 5.437 Å), and is 10.9 Å thick, with its lowest 50% of atoms held and Si outermost. In rev-vdW-DF2 it had the lowest surface energy of 18 endings of 9 low-index faces that aren't polar, each in its smallest cell, at chemical potentials midway between those of the film's equilibria with its two neighbouring solids. In rev-vdW-DF2's tests of this slab with Cl, CO and an adatom, a finer k-mesh than the energies' moved an energy of adsorption by up to 0.02 eV (2.5%), a wider cell (where the site was the same) by 0.009 eV (1.1%), and more held layers by 0.01 eV (1.2%), where the percentages are of those energies' mean size.", "method": "Plane-wave PAW DFT. rev-vdW-DF2 made the structures and vibrations, from starts that learned potentials proposed, and r²SCAN+rVV10, optB88-vdW and RPBE are single points on those structures. optB88-vdW is close kin to rev-vdW-DF2, so their agreement shows little, and RPBE has no dispersion, so it binds large fragments too weakly. A star marks what is adsorbed. Each fragment is alone in its cell on a clean face, where a film that grows is crowded and rough. Energies are electronic, with no zero-point energy unless they say so. The slab is Ni48Si96, with its lowest 72 atoms held, in a cell of 1.54 nm² by 27.5 Å, with a dipole correction. Its k-mesh is 2×2 shifted for structures and 2×2 shifted for energies, which are extrapolated from a Gaussian smearing of 0.2 eV. Each energy had a search for lower electronic states. rev-vdW-DF2's also tested for a magnet, and the other methods have spin only where it found one. Free molecules and solids were relaxed in rev-vdW-DF2 too, in cells and meshes of their own, and each method has one cutoff for them and the slab. Atoms count as bonded within 1.22 times the sum of their covalent radii plus 0.1 Å, and hollows of different stacking aren't told apart. Wavenumbers are with the slab held still, so by the reduced mass the stretch of a bond to one of its atoms is too low, by up to about half where that atom is much the lighter.", "search": "The learned potential PET-MAD relaxed 112 starts, which were made by docking it at random sites. It then tried 96 changes to the lowest. Another learned potential relaxed 144 more starts. DFT relaxed 2 of the proposed structures.", "known_errors": ["Against 9 binding energies of H, O and small molecules on Ru, Rh and Ir, derived from measurements, the mean absolute error was 0.33 eV (29% of the mean size) in rev-vdW-DF2, 0.49 (43%) in r²SCAN+rVV10, 0.33 (29%) in optB88-vdW and 0.29 (25%) in RPBE. In rev-vdW-DF2, all of them were too strong. RPBE's error is mostly that of NH₃ and two alkanes, which it binds too weakly or not at all. In rev-vdW-DF2, 7 differences between them of over 0.2 eV (0.61 on average) were 25% off, and 100% had the right sign. So rev-vdW-DF2 missed our pass mark (0.2 eV and 25%, with differences under 50% off and 85% right in sign). Trends between faces are barely tested. No measured case had a halogen, a precursor or a large ligand, or was on Mo or a compound.", "A random 75 early fragments were searched again, about three times as hard and from another seed. In rev-vdW-DF2 that found a state over 0.1 eV lower (3% of a mean formation energy) in 6 of them, by at most 0.8 eV. The larger ones among them had had about 50 to 65 starts on PET-MAD, where later ones have 112."], "first_starts_that_became_something_else_on_PET-MAD": {"cyclo[CH(NCH(CH3)2)CHN(CH(CH3)2)]*": 2}, "adsorption_energy_eV": {"reaction": "iPr-dad(g) → iPr-dad*", "rev-vdW-DF2": -2.68, "r²SCAN+rVV10": -2.99, "optB88-vdW": -2.84, "RPBE": -0.89, "range": "2.10 eV, 89% of their mean size (0.31 eV without RPBE)", "signs": "agree"}, "formation_energy_eV": {"reaction": "8 CH4(g) + 2 NH3(g) → iPr-dad* + 11 H2(g)", "rev-vdW-DF2": 5.61, "r²SCAN+rVV10": 6.41, "optB88-vdW": 5.35, "RPBE": 8.71, "range": "3.36 eV, 52% of their mean size (1.06 eV without RPBE)", "signs": "agree"}, "desorption": {"about": "Whole, by detailed balance with an ideal gas, assuming that every collision sticks with no barrier, on 15 sites a nm². It may react sooner. The adsorbate's atoms vibrate harmonically on a rigid slab, with imaginary modes and those under 50 cm⁻¹ raised to that, which understates the entropy of what is loosely bound.", "°C": [200, 300, 400], "rev-vdW-DF2_zero_point_change_on_adsorbing_eV": 0.05, "free_energy_of_adsorption_at_10_Pa_eV": {"rev-vdW-DF2": [-1.14, -0.84, -0.53], "r²SCAN+rVV10": [-1.45, -1.15, -0.84], "optB88-vdW": [-1.3, -1.0, -0.69], "RPBE": [0.64, 0.95, 1.25]}, "log10_rate_constant_per_s": {"rev-vdW-DF2": [-8.4, -3.6, -0.2], "r²SCAN+rVV10": [-11.7, -6.3, -2.6], "optB88-vdW": [-10.0, -5.0, -1.4], "RPBE": [10.7, 12.1, 13.1], "range": [22.4, 18.4, 15.7], "range_without_RPBE": [3.3, 2.7, 2.4]}}, "in_rev-vdW-DF2": {"bonded": "N to 1 Si (×2)", "bonds_to_the_slab_Å": {"N11–Si(s)": [1.75], "N16–Si(s)": [1.75]}, "own_bonds_Å": {"C1–C5": 1.53, "C5–C7": 1.53, "C5–N11": 1.49, "N11–C12": 1.4, "C12–C14": 1.36, "C14–N16": 1.4, "N16–C17": 1.49, "C17–C19": 1.53, "C17–C23": 1.53}, "bader_charge_e": -1.41, "bader_charges_e": {"C1": 0.02, "C5": 0.33, "C7": 0.02, "N11": -1.43, "C12": 0.36, "C14": 0.36, "N16": -1.43, "C17": 0.33, "C19": 0.02, "C23": 0.02}, "work_function_eV": {"clean": 4.74, "with_it": 4.19}, "largest_move_of_a_slab_atom_Å": 0.16, "wavenumbers_cm-1": "51 55 64 75 86 91 136 151 177 180 222 227 243 249 264 315 328 384 409 413 458 477 556 643 731 740 834 842 893 896 898 918 919 947 976 983 1064 1105 1106 1129 1147 1159 1183 1279 1280 1300 1341 1343 1356 1361 1365 1374 1394 1425 1427 1429 1433 1444 1446 1453 1453 1579 2883 2886 2935 2937 2938 2943 2999 3004 3005 3008 3009 3010 3012 3013 3014 3026", "poses_and_their_eV_above_it_on_the_structures_mesh": [["N to 1 Si (×2)", 0.0], ["N to 1 Si (×2)", 0.08]], "structure_Å": "C1 0.00 0.00 3.47; H2 0.39 -0.70 4.23; H3 -0.74 -0.53 2.86; H4 -0.50 0.83 4.00; C5 1.13 0.53 2.60; H6 0.69 1.20 1.84; C7 2.16 1.35 3.39; H8 3.00 1.65 2.75; H9 1.67 2.26 3.78; H10 2.55 0.79 4.26; N11 1.75 -0.59 1.83; C12 2.49 -1.50 2.58; H13 3.17 -1.05 3.32; C14 2.50 -2.86 2.58; H15 3.17 -3.31 3.32; N16 1.75 -3.78 1.83; C17 1.13 -4.89 2.60; H18 0.69 -5.56 1.84; C19 0.00 -4.36 3.47; H20 -0.75 -3.83 2.86; H21 -0.51 -5.19 4.00; H22 0.39 -3.66 4.23; C23 2.15 -5.71 3.40; H24 1.66 -6.62 3.78; H25 2.99 -6.02 2.76; H26 2.54 -5.16 4.26; Si(s) 1.79 -0.38 0.08; Si(s) 1.79 -3.97 0.08"}, "run_times": ["a search for a fragment's poses with the learned potential PET-MAD (170 atoms): 2,934 s on 16 vCPUs (Intel Xeon).", "relaxations with a learned potential, and not DFT (170 atoms): 34 s on one shared H100.", "rev-vdW-DF2 relaxation of a slab, 3 runs (144 to 170 atoms): 56 to 234 s each on 16 vCPUs (AMD EPYC).", "rev-vdW-DF2 single point on a slab, with a search for lower electronic states, 3 runs (144 to 170 atoms): 54 to 486 s each on 16 vCPUs (AMD EPYC).", "r²SCAN+rVV10 single point on a slab, with a search for lower electronic states, 2 runs (144 to 170 atoms): 441 to 718 s each on 16 vCPUs (Intel Xeon).", "optB88-vdW single point on a slab, with a search for lower electronic states, 2 runs (144 to 170 atoms): 44 to 59 s each on 16 vCPUs (AMD EPYC).", "RPBE single point on a slab, with a search for lower electronic states, 2 runs (144 to 170 atoms): 52 to 72 s each on 16 vCPUs (AMD EPYC).", "rev-vdW-DF2 force constants of an adsorbate by finite differences in the DFT code, 5 runs (170 atoms): 797 to 1,353 s each on 16 vCPUs (AMD EPYC)."]}